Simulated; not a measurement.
{"formula": "Ba2ZrTe2S2", "space_group": "I4/mmm", "property": "relaxed structure and formation energy", "method": {"name": "r²SCAN+rVV10", "program": "dft", "known_error": "On compounds with a large volume per atom in our tests, it missed measured formation enthalpies by 0.06 eV per atom and volumes by 1.7% on average. Its competing phases and elements may have used any of our builds. Put on one zero, their energies agreed within 0.13 meV per atom in nine of ten, but about one magnetic run in fifty ended in another state."}, "notes": ["A learned potential took the relaxation's first steps, and DFT finished it. No distortion of lower symmetry was looked for, except any that an order of spins or orbitals brings, so the crystal may be unstable against one.", "The hull is built from a list of measured and predicted phases of these elements, in the same method. Most of those were relaxed by a learned potential and then loosely by DFT, which in a few left the potential's cell as it was.", "In our tests the cohesive energies of 22 transition metals missed by 0.4 eV per atom on average, and a compound carries its elements' errors in proportion.", "The formation energy is relative to bcc Ba, ω-Zr (lower in r²SCAN+rVV10 than its usual form), trigonal Te and orthorhombic S₈.", "Our list of phases has no other structure of this formula, so none was compared.", "With spin–orbit coupling a gap in r²SCAN+rVV10 is usually too narrow, so it needn't be nearer the real one than the gap without."], "caution": "Some of these results are doubtful; see the notes after them.", "values": {"formation_energy_eV_per_atom": -2.046, "energy_above_hull_meV_per_atom": 0, "cohesive_energy_eV_per_atom": 5.13, "band_gap_eV": 0.23, "gap_is_direct": true, "least_direct_gap_eV": 0.23, "density_g_per_cm3": 5.18, "volume_Å3_per_atom": 31.41, "magnetic_order": "none", "formation_energy_with_spin_orbit_eV_per_atom": -2.042, "band_gap_with_spin_orbit_eV": 0.0, "states_at_fermi_level_with_spin_orbit_per_eV_per_atom": 0.008, "dimensions_of_bonding": 3, "is_polar": false, "nearest_neighbours_Å": {"Zr–S": 2.51, "Zr–Te": 2.93, "Ba–S": 3.39}, "neighbours": {"Ba": "4 S at 3.39 Å and 5 Te (1 at 3.50 and 4 at 3.61 Å)", "Zr": "4 S at 2.51 Å and 2 Te at 2.93 Å [ZrS₄Te₂ octahedron]", "Te": "1 Zr at 2.93 Å and 5 Ba (1 at 3.50 and 4 at 3.61 Å)", "S": "2 Zr at 2.51 Å (180° apart) and 4 Ba at 3.39 Å"}, "lowest_mixture_of_other_formulas": [{"formula": "BaZrS3", "space_group": "Pnma", "share_of_atoms": 0.476, "formation_energy_eV_per_atom": -2.162, "structure_is_from": "the Materials Project"}, {"formula": "BaTe", "space_group": "Fm-3m", "share_of_atoms": 0.286, "formation_energy_eV_per_atom": -2.114, "structure_is_from": "the Materials Project"}, {"formula": "BaZrTe3", "space_group": "Pnma", "share_of_atoms": 0.238, "formation_energy_eV_per_atom": -1.481, "structure_is_from": "Alexandria"}], "energy_above_that_mixture_meV_per_atom": -59}, "structure": {"cell": {"a": 5.026, "c": 17.404}, "sites": [["Ba", "4e", 0, 0, 0.3692], ["Zr", "2a", 0, 0, 0], ["Te", "4e", 0, 0, 0.1684], ["S", "4c", 0, 0.5, 0]], "relaxed_in": "r²SCAN+rVV10", "before_relaxation": {"source": "a guess, made by putting other elements into another crystal's structure, and relaxing or resizing it with learned potentials", "space_group": "I4/mmm", "cell": {"a": 5.048, "c": 17.461}, "sites": [["Ba", "4e", 0, 0, 0.37], ["Zr", "2a", 0, 0, 0], ["Te", "4e", 0, 0, 0.1683], ["S", "4c", 0, 0.5, 0]]}}, "notes_on_the_results": {"notes": ["The values with spin–orbit coupling rest on a further run, with no atom moved. All the others leave it out. The states at the Fermi level that it has with the coupling are averaged over about 0.1 eV, and the mesh of k-points doesn't resolve so few.", "With a gap as narrow as this crystal's, r²SCAN+rVV10 can put the wrong valley lowest, as it does in Ge.", "Through its 5 Te and 4 S, Ba shares faces with 5 Ba and 4 Zr, edges with 4 Ba, and corners with 8 Ba and 1 Zr. Through its 2 Te and 4 S, Zr shares faces with 8 Ba, and corners with 2 Ba and 4 Zr (Zr–S–Zr 180°).", "The relaxed crystal is itself among the listed phases, one built by analogy with a form of Ba₂ZrSe₂S₂.", "No moments survive from a start with parallel spins.", "The band gap is direct, at Γ.", "With spin–orbit coupling any gap is at most 0.04 eV.", "In r²SCAN+rVV10, a gap as narrow as this crystal's is often half the real one, or less."]}, "run_times": {"relaxation_and_ground_state": ["The learned potential PET-MAD, first guess at the structure, which DFT may not use (7 atoms): 14 s on 4 vCPUs (Intel Xeon).", "r²SCAN+rVV10 single point, 6 runs (7 atoms): from 7 s (75 k-points, light settings) to 10 s (243 k-points) on 4 vCPUs (AMD EPYC), summing to 54 s.", "r²SCAN+rVV10 relaxation (7 atoms, 100 k-points, 5 steps): 17 s on 4 vCPUs (AMD EPYC).", "r²SCAN+rVV10 single point with band energies, 2 runs (7 atoms, 100 k-points): 9 s (bands at 3 k-points) and 16 s (bands at 60 k-points) on 4 vCPUs (AMD EPYC).", "r²SCAN+rVV10+SOC single point with band energies (7 atoms, 75 k-points, bands at 8 k-points): 8 s on 16 vCPUs (AMD EPYC).", "r²SCAN+rVV10+SOC single point with density of states (7 atoms, 147 k-points, 1,176-point k-mesh for the density of states): 56 s on 16 vCPUs (AMD EPYC).", "Together these used 24 vCPU-minutes."]}}